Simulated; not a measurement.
{"formula": "Sr3Ag4Al4", "space_group": "I-43m", "property": "Bader charges", "method": {"name": "r²SCAN, with Bader's analysis of the density", "program": "our DFT code", "known_error": "In our tests on over 100 crystals, our DFT code's and VASP's mean charges of an element differed by 0.01 e in the median, and by about 0.3 e at most, in perchlorates, where our DFT code's match a calculation with all the electrons."}, "notes": ["A Bader charge is not an oxidation state: in a salt it's usually smaller, and in an alloy it also counts how the atoms share the space.", "Our own script averages the atoms' charges, and gives any maximum of the density on a bond between two like atoms of a non-metal or metalloid to those atoms.", "Electrons between the atoms, as in an electride, count as an atom's unless the density has a maximum there."], "values": {"mean_charges_e": {"Sr": 1.36, "Ag": -1.76, "Al": 0.74}, "mean_basin_volumes_Å3": {"Sr": 21.4, "Ag": 35.3, "Al": 15.5}}, "structure": {"cell": {"a": 8.113}, "sites": [["Sr", "6b", 0, 0.5, 0.5], ["Ag", "8c", 0.1941, 0.1941, 0.1941], ["Al", "8c", 0.3752, 0.3752, 0.3752]], "relaxed_in": "r²SCAN", "starting_structure": "a calculated one from the Alexandria database"}, "ground_state": {"method": "r²SCAN", "program": "our DFT code", "energy_above_hull_meV_per_atom": 23, "magnetic_order": "none"}, "run_times": {"this_property": ["Our DFT code, r²SCAN single point with Bader charges (11 atoms, 7×7×7 k-mesh): 19 s on 4 vCPUs (AMD EPYC)."]}}